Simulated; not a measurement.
{"what": "Modifying a surface, as before an etch: added H, on bare Pd(100)", "coverage": "8 H atoms in the cell, which is 6.6 per nm², or 1/2 for each (1×1) cell of the unreconstructed face", "series": "The coverage changes, through 1, 4, 8, 12, 16, 24 and 32 in the cell.", "method": "Plane-wave PAW DFT in our DFT code, with a smooth cutoff centred on 570 eV, a Γ-centred 3×3 mesh, a dipole correction, and Gaussian smearing of 0.2 eV, extrapolated to zero. Slabs and gases were relaxed in r²SCAN+rVV10. RPBE and rev-vdW-DF2 are single points on the r²SCAN+rVV10 structures and lattice, and of those only rev-vdW-DF2 has dispersion. The cell keeps the untreated lattice, so a modified layer can be strained. Energies have no zero-point, thermal or spin–orbit terms, and none is a barrier. Each slab's energy had a search for lower electronic states, spin-polarised ones included. Each gas is the lowest of a few shapes, in each functional's own lowest spin, which needn't be the measured ground state.", "starting_surface": "Pd₈₀, over 121.1 Å². The slab was cut from the bulk crystal, with 5 atomic layers. The lowest 2 are held at the bulk's places.", "search": "Basin hopping with short anneals, on the learned potentials PET-MAD-XS and PET-MAD-S (1.6), which have no spin, tried 15,279 structures, with the added atoms on the surface, in its bonds and beneath it. The lowest structures with other added elements were also tried here, first on a learned potential. The surface's own atoms could move, but none was added or lost. A structure didn't count if a molecule had come off (but for a hydride that hydrogen bonds hold), if two like added atoms had bonded, if one lay among the held atoms, or if it stood over 6 Å above the starting top. DFT calculated 16 of them and relaxed 4, with PET-MAD-S choosing the optimiser's steps. The lowest in this cell needn't be the real surface's form, nor one that it can reach.", "known_errors": "This kind's check against measurements passed for structures, and missed for energies and levels. In r²SCAN+rVV10, 25 bond lengths of adatoms on metals, Si and Ge were off by a mean 1.3% (0.03 Å), and the commonest site was right in all 30 layers, though for I on Ni(100) the lowest structure was a rebuilt one, and not the measured overlayer. It overbound H, O, Cl and I on metals by a mean 12% of the bond to the free atom (0.41 eV in 14 cases, against a mark of 8%), and by 28% in the four with a halogen. On those 14, rev-vdW-DF2 erred by 12% and RPBE by 5%. They take the lowest calculated coverage, which can be below the measured one. In r²SCAN+rVV10, eight changes of a work function, ionisation energy or electron affinity were off by a mean 38% (0.51 eV, against a mark of 25%), and 11 of 12 measured signs were right. The largest error was 87% (2.6 eV), for O on diamond, where the search found a rebuilt layer that the real surface needn't have. Against nine measured enthalpies of reactions among main-group gases, the bare electronic energies were off by a mean 2% (0.16 eV) in r²SCAN+rVV10, 8% in RPBE, 5% in rev-vdW-DF2 and 2% in HSE06. Against four of tungsten's fluorides, which also lack spin–orbit coupling, r²SCAN+rVV10 overbound by a mean 7% (0.9 eV). Removal energies haven't been checked against measurements, and aren't etch rates. They can jump by several eV between coverages, with how well the hole heals. Of about 1,600 whose remaining atoms another calculation also reached, a fifth were over 10% lower with the rest in its lowest known form. RPBE's removal energies can be far below the others'. In one test each on Si, TiN and HfO₂, relaxing the slabs in RPBE at its own volume raised them by 1, 5 and 19% (up to 0.65 eV), which closed under a fifth of that difference. A second search, twice as hard and from another seed, ended over 0.05 eV a cell above or below the first in 3 of 78 plain overlayers, and in 33 of 76 rebuilt layers. Those 33 differed by a median 3% of the mean reaction energy (0.04 eV), and four by over 10%. On the same structures and one k-point, VASP differed from our DFT code by a mean 0.7% in both 173 reaction energies (0.01 eV) and 100 removal energies (0.03 eV).", "doubts": ["Some of these results are doubtful; see the notes after them."], "lowest_structure_in_r²SCAN+rVV10": "The added atoms lie on the surface, and break none of its back bonds.", "reaction_energies_eV (negative is downhill)": [{"reaction": "1/2 H₂(g) → H(surface)", "mean_from_the_starting_surface": {"r²SCAN+rVV10": -0.6, "RPBE": -0.34, "rev-vdW-DF2": -0.49}, "methods_on_its_sign": "they agree", "mean_from_4_to_8_in_the_cell": {"r²SCAN+rVV10": -0.63, "RPBE": -0.37, "rev-vdW-DF2": -0.5}}, {"reaction": "H(g) → H(surface)", "mean_from_the_starting_surface": {"r²SCAN+rVV10": -2.93, "RPBE": -2.63, "rev-vdW-DF2": -2.92}, "methods_on_its_sign": "they agree"}], "taking_off_an_atom": {"about": "The energy to take one atom of the surface into the gas, alone or with ligands from within 5 Å. PET-MAD-S ranked up to 12 unlike atoms that have enough within that reach, mostly with only their own and the nearest others, and DFT relaxed what the easiest of those left behind. That had no further search, so each value is an upper bound on its reaction's energy in this cell. A lone atom was taken from a modified site. Bonds and moves are net changes, since a like atom can drop into the hole. Only these products were tried.", "from_this_surface": [{"leaves_as": "Pd(g)", "its_unpaired_electrons_in_r²SCAN+rVV10": 0, "energy_eV": {"r²SCAN+rVV10": 5.08, "RPBE": 3.54, "rev-vdW-DF2": 4.63}, "methods_on_the_sign": "they agree", "bonds_cut": {"Pd–Pd": 8, "Pd–H": 2}, "atoms_tried": 1, "largest_move_of_the_rest_Å": 0.34, "doubts": ["Some of these results are doubtful; see the notes after them."], "notes_on_the_results": {"doubts": ["It's magnetic in r²SCAN+rVV10 (25.2 μB over all atoms) but hardly or not at all in RPBE, so that may be r²SCAN's known excess of magnetism.", "In r²SCAN+rVV10 the program warned of: unconfirmed state.", "In RPBE the program warned of: unconfirmed state.", "In rev-vdW-DF2 the program warned of: unconfirmed state."]}}], "from_the_starting_surface": [{"leaves_as": "Pd(g)", "its_unpaired_electrons_in_r²SCAN+rVV10": 0, "energy_eV": {"r²SCAN+rVV10": 5.07, "RPBE": 3.61, "rev-vdW-DF2": 4.66}, "methods_on_the_sign": "they agree", "bonds_cut": {"Pd–Pd": 8}, "atoms_tried": 1, "largest_move_of_the_rest_Å": 0.07, "doubts": ["Some of these results are doubtful; see the notes after them."], "notes_on_the_results": {"doubts": ["It's magnetic in r²SCAN+rVV10 (28.3 μB over all atoms) but hardly or not at all in RPBE, so that may be r²SCAN's known excess of magnetism.", "In r²SCAN+rVV10 the program warned of: unconfirmed state.", "In RPBE the program warned of: unconfirmed state.", "In rev-vdW-DF2 the program warned of: unconfirmed state."]}}]}, "the_modified_layer": {"about": "All in r²SCAN+rVV10, as means over each group. For the surface's own atoms, two numbers are the values before and after the modification. Bonds are judged by distance. A back bond joins two of the starting surface's atoms, other than H and terminal groups, and counts as broken once it's 25% longer or another atom has gone into it. ICOHP (more negative for a stronger covalent bond, and not a bond energy) and the bond order ICOBI come from our DFT code's own, still provisional projection, and compare only between bonds of the same elements. Bader's charges are left out where their basins are in doubt. Löwdin's depend on the projection, and show only trends.", "added_atoms": [{"atoms": "8 H, bonded to 5 Pd", "height_over_those_Å": 0.67, "Bader_charge_e": -0.13, "Löwdin_charge_e": -0.18, "H–Pd": {"length_Å": 2.024, "range_Å": [1.96, 2.27], "ICOHP_eV": -1.04, "ICOBI": 0.15}}], "lowest_and_highest_added_atom_over_the_starting_top_Å": [0.33, 0.34], "mean_distance_to_the_nearest_like_added_atom_Å": {"H": 3.89}, "the_surface's_atoms": [{"atoms": "8 Pd, bonded to 1 H of the added atoms", "rise_Å": 0.0, "Bader_charge_e": [0.03, 0.04], "change_of_Löwdin_charge_e": 0.01, "size_of_the_Hirshfeld_moment_μB": [0.39, 0.3], "back_bonds_an_atom": {"before": 12.0, "kept": 12.0}, "kept_back_bonds": {"to": "Pd", "length_Å": [2.746, 2.761], "ICOHP_eV": [-0.85, -0.81], "ICOBI": [0.146, 0.139]}}, {"atoms": "16 Pd, bonded to 2 H of the added atoms", "rise_Å": 0.06, "Bader_charge_e": [-0.03, 0.02], "change_of_Löwdin_charge_e": 0.09, "size_of_the_Hirshfeld_moment_μB": [0.28, 0.14], "back_bonds_an_atom": {"before": 8.0, "kept": 8.0}, "kept_back_bonds": {"to": "Pd", "length_Å": [2.745, 2.767], "ICOHP_eV": [-0.94, -0.77], "ICOBI": [0.176, 0.15]}}], "broken_back_bonds_in_the_cell": 0, "the_cell's_net_and_summed_absolute_moments_μB": {"before": [28.15, 28.3], "after": [25.27, 25.2]}}, "levels_eV": {"work_function_before_and_after": {"r²SCAN+rVV10": [5.14, 5.28], "RPBE": [4.9, 5.01], "rev-vdW-DF2": [5.39, 5.49]}, "its_change": {"r²SCAN+rVV10": 0.15, "RPBE": 0.11, "rev-vdW-DF2": 0.1}}, "other_structures": {"others_that_r²SCAN+rVV10_relaxed_to_within_0.01_to_0.2_eV_a_cell": 0, "some_with_other_sites_or_bonds (which needn't be the next lowest)": [{"r²SCAN+rVV10_energy_above_this_one_eV_a_cell": 0.43, "added_atoms": "4 H bonded to 4 Pd; 3 H bonded to 5 Pd; 1 H bonded to 4 Pd, with at least one of those over 0.6 Å above it. Broken bonds of the surface's own: 0."}]}, "structure": {"about": "Relaxed in r²SCAN+rVV10, in Cartesian Å, and without its 32 deepest atoms.", "cell": [[11.004, 0.0, 0.0], [0.0, 11.004, 0.0], [0.0, 0.0, 27.0]], "added": ["H 5.51 2.75 10.10", "H 0.00 8.25 10.10", "H 2.75 5.50 10.09", "H 5.50 8.26 10.09", "H 8.25 11.00 10.09", "H 11.00 2.75 10.09", "H 8.25 5.51 10.08", "H 2.74 0.00 10.08"], "others": ["Pd 1.38 6.88 9.82", "Pd 1.37 9.63 9.82", "Pd 6.88 9.63 9.82", "Pd 6.88 4.13 9.82", "Pd 4.12 9.63 9.82", "Pd 9.63 6.88 9.82", "Pd 6.88 1.38 9.82", "Pd 9.63 4.13 9.81", "Pd 1.38 4.13 9.81", "Pd 9.63 9.63 9.81", "Pd 9.63 1.37 9.81", "Pd 1.37 1.38 9.81", "Pd 4.13 6.88 9.81", "Pd 4.13 1.38 9.81", "Pd 6.88 6.88 9.81", "Pd 4.13 4.13 9.81", "Pd 2.75 11.00 7.83", "Pd 8.25 5.50 7.83", "Pd 5.50 8.25 7.83", "Pd 0.00 2.75 7.83", "Pd 8.25 11.00 7.83", "Pd 2.75 5.50 7.83", "Pd 11.00 8.25 7.83", "Pd 5.50 2.75 7.83", "Pd 5.50 0.00 7.82", "Pd 0.00 5.50 7.82", "Pd 2.75 8.25 7.82", "Pd 8.25 8.25 7.82", "Pd 8.25 2.75 7.82", "Pd 11.00 11.00 7.82", "Pd 5.50 5.50 7.82", "Pd 2.75 2.75 7.82", "Pd 4.13 9.63 5.88", "Pd 9.63 4.13 5.88", "Pd 6.88 6.88 5.88", "Pd 1.37 1.38 5.88", "Pd 4.12 1.37 5.88", "Pd 6.88 9.63 5.88", "Pd 9.63 6.88 5.88", "Pd 9.63 1.37 5.88", "Pd 1.38 9.63 5.88", "Pd 4.13 6.88 5.88", "Pd 6.88 4.13 5.88", "Pd 1.38 4.13 5.88", "Pd 9.63 9.63 5.88", "Pd 4.13 4.13 5.88", "Pd 6.88 1.38 5.88", "Pd 1.37 6.88 5.88"]}, "notes_on_the_results": {"doubts": ["It's magnetic in r²SCAN+rVV10 (25.2 μB over all atoms) but hardly or not at all in RPBE, so that may be r²SCAN's known excess of magnetism.", "In r²SCAN+rVV10 the program warned of: unconfirmed state.", "In RPBE the program warned of: unconfirmed state.", "In rev-vdW-DF2 the program warned of: unconfirmed state.", "Of the starting surface: It's magnetic in r²SCAN+rVV10 (28.3 μB over all atoms) but hardly or not at all in RPBE, so that may be r²SCAN's known excess of magnetism.", "Of the starting surface: In r²SCAN+rVV10 the program warned of: unconfirmed state.", "Of the starting surface: In RPBE the program warned of: unconfirmed state.", "Of the starting surface: In rev-vdW-DF2 the program warned of: unconfirmed state."]}, "run_times": ["r²SCAN+rVV10 relaxation of the starting surface in our DFT code, with other functionals' single points (80 atoms): 10,379 s on 16 vCPUs (Intel Xeon).", "r²SCAN+rVV10 relaxations of a gas in our DFT code, with other functionals' single points, 3 runs (1 to 2 atoms): 29 to 261 s each on 8 vCPUs (AMD EPYC).", "relaxations with the treatment undone, on the learned potential PET-MAD-S (1.6): 14 s on 32 vCPUs (AMD EPYC 9755).", "r²SCAN+rVV10 relaxations of the surfaces that products leave behind, in our DFT code, with other functionals' single points, 2 runs (79 to 87 atoms): 2,116 to 2,745 s each on 32 vCPUs (AMD EPYC, AMD EPYC 9755).", "basin hopping on the learned potentials PET-MAD-XS and PET-MAD-S (1.6), 2 runs (88 atoms): 1,180 to 1,421 s each on 16 vCPUs (AMD EPYC).", "r²SCAN+rVV10 relaxations of a coverage's candidates in our DFT code, with other functionals' single points (88 atoms): 9,379 s on 32 vCPUs (Intel Xeon 6975P-C).", "relaxations with a learned potential, and not DFT (88 atoms): 1 s on one shared H100."]}